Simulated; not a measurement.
{"formula": "YPd", "space_group": "Cmcm", "property": "surface energy and work function", "of": {"face": "(1 1 0)", "termination": "Pd, with Y at 0.97 Å beneath it as cut"}, "method": {"name": "r²SCAN on a slab", "program": "dft", "known_error": "In our r²SCAN tests, work functions were 0.2 eV too low on average and up to 0.7 (37 faces of 16 crystals), and five elements' mean surface energies within 21% of measurement; compounds' are untested."}, "notes": ["The surface stress is rough: in our test on one face of a metal, it went from 0.8 to 1.9 N/m with the mesh and the thickness.", "The cut breaks 23.6 Y–Pd (2.98 to 3.00 Å) and 7.9 Pd–Pd (2.90 Å) bonds per nm², for the two new faces together.", "The slab is bare and stoichiometric. A learned potential (PET-OMat) chose its cut and starting positions, from which r²SCAN relaxed it. A reconstruction may have been missed, and no other thickness was tried."], "values": {"surface_energy_J_per_m2": 1.32, "work_function_eV": 3.86, "tensile_surface_stress_averaged_over_directions_N_per_m": 0.9, "outer_atoms_move_out_from_slab_middle_A": {"Pd": -0.24}}, "structure": {"cell": {"a": 3.726, "b": 10.484, "c": 4.568}, "sites": [["Y", "4c", 0, 0.1371, 0.25], ["Pd", "4c", 0, 0.4146, 0.25]], "relaxed_in": "r²SCAN", "starting_structure": "a calculated one from the Materials Project", "slab": {"atoms": 20, "thickness_A": 17.6, "surface_cell": {"a": 4.57, "b": 5.56, "gamma": 90.0}}}, "ground_state": {"method": "r²SCAN", "program": "dft", "energy_above_hull_meV_per_atom": 0, "magnetic_order": "none"}, "notes_on_the_results": {"notes": ["Another cut of this face gives 1.37 J/m²."]}, "run_times": {"this_property": ["The learned potential PET-OMat, first guess at the structure, which DFT may not use (4 atoms): 8 s on 4 vCPUs (Intel Xeon).", "The learned potential PET-OMat, screening and relaxations of candidate slabs, 3 runs (at most 112 atoms): from 20 s (1 face) to 63 s (13 faces) on 16 vCPUs (Intel Xeon), summing to 1.8 min.", "r²SCAN relaxation in a fixed cell, 4 runs (cell with vacuum): from 15 s (12 atoms, 80 k-points, 4 steps) to 30 s (20 atoms, 56 k-points, 5 steps) on 16 vCPUs (AMD EPYC), summing to 90 s.", "r²SCAN single point, 4 runs (cell with vacuum): from 19 s (12 atoms, 180 k-points) to 35 s (20 atoms, 120 k-points) on 16 vCPUs (AMD EPYC), summing to 1.8 min.", "r²SCAN single point, 3 runs (4 atoms): from 26 s (15×15×15 k-mesh) to 37 s (2,340 k-points) on 4 vCPUs (AMD EPYC), summing to 96 s.", "Together these used 88 vCPU-minutes.", "These runs were for 4 cuts of its faces together."]}}